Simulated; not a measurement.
{"formula": "BiOI", "space_group": "P4/nmm", "property": "relaxed structure and ground state", "method": {"name": "LDA", "program": "dft", "in_general": "The crystal is relaxed with density functional theory in a plane-wave PAW code, using LDA, the local density approximation, with spin. DFT starts from a learned potential's guess (PET-MAD or PET-OMat) where that lies near the starting structure, and from the starting structure too where the guess goes far. A few collinear magnetic orders are tried wherever a moment survives, and the relaxation keeps the starting symmetry unless such an order lowers it. All this is at 0 K, for perfectly ordered crystals, without zero-point energy, spin–orbit coupling, a Hubbard U or long-range dispersion forces.", "caveats": ["Spin–orbit coupling, which is left out, may narrow or close this gap. In our tests on 266 insulators with bismuth, pooled over methods from PBE and r²SCAN to hybrids and G₀W₀, it took 0.45 eV off the gap in the median, and up to 1.7.", "Its PAW files were made for PBE, and in tests two programs' LDA formation energies typically differed by 0.01 eV per atom, and by 0.02 in oxides."]}, "values": {"volume_Å3_per_atom": 23.34, "density_g_per_cm3": 8.34, "formation_energy_eV_per_atom": -1.134, "band_gap_eV": 1.53, "least_direct_gap_eV": 1.79, "magnetic_order": "none"}, "structure": {"origin_choice": 2, "cell": {"a": 3.945, "c": 9.001}, "sites": [["Bi", "2c", 0.25, 0.25, 0.1353], ["O", "2a", 0.75, 0.25, 0], ["I", "2c", 0.25, 0.25, 0.6647]], "relaxed_in": "LDA", "starting_structure": "a measured one from the Crystallography Open Database", "before_relaxation": {"space_group": "P4/nmm", "origin_choice": 2, "cell": {"a": 3.994, "c": 9.155}, "sites": [["Bi", "2c", 0.25, 0.25, 0.1336], ["O", "2a", 0.75, 0.25, 0], ["I", "2c", 0.25, 0.25, 0.6659]]}}, "measured": ["Measured at 295 K: a = 3.994 Å and c = 9.155 Å (Kandanapitiye et al., Inorganic Chemistry, 2014; COD 4341500). The relaxed volume is 4.1% smaller. In the measured cell, the relaxed fractional coordinates put every atom within 0.02 Å of its measured place."], "notes_on_the_results": {"notes": ["Relaxed BiOI: space group P4/nmm, 6 atoms in the primitive cell, 23.34 Å³ per atom, 8.34 g/cm³", "Neighbours: Bi has 4 O at 2.32 Å and 4 I at 3.32 Å [BiO₄I₄ square antiprism]. O has 4 Bi at 2.32 Å. I has 4 Bi at 3.32 Å. The shortest Bi–Bi distance is 3.70 Å.", "The strongest bonds, judged by their lengths, form layers, and the shortest contact between those is I–I at 4.07 Å.", "Formation energy: −1.134 eV per atom, from rhombohedral Bi (space group R-3m), O₂ molecules and solid I₂ (space group Cmce).", "Magnetism: no moments survive from a start with parallel spins.", "Band gap (LDA): 1.53 eV, indirect, from a point near k = (0.42, 0, 0.5) to a point near k = (0, 0, 0.33). The least direct gap is 1.79 eV, at Z. Spin–orbit coupling, which is left out, may narrow or close this gap. In our tests on 266 insulators with bismuth, pooled over methods from PBE and r²SCAN to hybrids and G₀W₀, it took 0.45 eV off the gap in the median, and up to 1.7. Here k is in the reciprocal axes of the conventional cell."]}, "run_times": {"this_calculation": ["LDA single point (6 atoms, 64 k-points, spin-polarised): 5 s on 4 vCPUs (AMD EPYC).", "LDA relaxation, 2 runs (6 atoms): 6 s (64 k-points, 7 steps) and 10 s (256 k-points, 4 steps) on 4 vCPUs (AMD EPYC).", "LDA single point with band energies, 2 runs (6 atoms, 64 k-points): 4 s (bands at 31 k-points) and 7 s (bands at 63 k-points) on 4 vCPUs (AMD EPYC).", "Together these used 2.1 vCPU-minutes."]}}